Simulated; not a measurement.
{"formula": "Sr2P2S6", "space_group": "P2_1/c", "property": "lattice thermal conductivity", "of": {"temperature_K": 600}, "method": {"name": "the phonons' Boltzmann equation with three-phonon, four-phonon and isotope scattering, and wave-like tunnelling between branches, on forces from r²SCAN", "program": "The DFT code, phono3py 4.13 and FourPhonon 1.3, with our own scripts for the force constants", "known_error": "In our test of r²SCAN near 300 K on 7 crystals with such strongly damped phonons, it was typically a factor of 1.4 from the measured value, and mostly too low."}, "notes": ["The crystal is taken as perfectly ordered, and any mixing of its elements on one kind of site, as in a solid solution, would usually lower the conductivity, and greatly if their masses differ widely.", "The conductivity is a mean over directions, for the perfect lattice as it is at 0 K, whether or not that survives to this temperature.", "The force constants were fitted to the forces in 70 randomly displaced supercells, with Born charges found by perturbation theory with r²SCAN.", "The strongest bonds set the cubic forces' share, which says little of a loosely held atom.", "The carriers' medians are weighted by the heat that each mode carries, and that of the free path needn't be the product of the other two. These medians follow whichever modes still carry the heat, so more scattering can raise them.", "Branches are counted from the lowest at each wavevector.", "The phonons' mesh has 315 wavevectors, and a listed mode's share of the heat is that of all its equivalent wavevectors together. The modes nearest Γ also stand for the longer waves that the mesh misses, so their shares, and those of the lowest frequencies, depend on the mesh.", "Tunnelling between branches is in the conductivity, and is left out of the shares of the heat and of the medians.", "The grains' walls are taken to scatter every phonon. The values by axis within one grain have the bulk crystal's tunnelling.", "An element's sites are numbered in the order in which the structure lists them.", "Wavevectors q are in the reciprocal axes of the conventional cell.", "The remaining notes are on the crystal's structure and ground state.", "The gap in r²SCAN is typically 20 to 30% too narrow, by our tests."], "caution": "Some of these results are doubtful; see the notes after them.", "values": {"conductivity_W_per_m_K": 0.91, "conductivity_by_axis_W_per_m_K": {"a": 0.86, "b": 0.9, "c": 1.0}, "principal_conductivities_W_per_m_K": [0.8, 0.9, 1.0], "isotopically_pure_conductivity_W_per_m_K": 0.91, "conductivity_in_100_nm_grains_W_per_m_K": 0.75, "conductivity_by_axis_within_one_100_nm_grain_W_per_m_K": {"a": 0.7, "b": 0.72, "c": 0.86}, "frequency_below_which_heat_is_carried_in_100_nm_grains_cm-1": {"50%": 38, "90%": 86}, "percent_of_heat_by_the_lowest_three_branches_in_100_nm_grains": 79, "lattice_thermal_diffusivity_mm2_per_s": 0.55, "isochoric_heat_capacity_MJ_per_m3_K": 1.64, "heat_carriers": {"median_free_path_nm": 17, "median_speed_km_per_s": 2.4, "median_lifetime_ps": 5.6, "percent_of_heat_capacity_that_carries_half_the_heat": 0.42}, "frequency_below_which_heat_is_carried_cm-1": {"50%": 34, "90%": 75}, "percent_of_heat_by_frequency_cm-1": {"0 to 20": 18, "20 to 40": 45, "40 to 60": 22, "60 to 80": 7, "80 to 100": 3, "100 to 120": 2, "over 120": 4}, "percent_of_heat_by_branch": {"1": 29, "2": 26, "3": 29, "4": 3, "5": 2, "6": 1, "7 to 60": 10}, "modes_that_carry_the_most_heat": [{"branch": 3, "at": "q = (0, 1/7, 0)", "equivalent_wavevectors": 2, "frequency_cm-1": 25, "speed_km_per_s": 3.9, "lifetime_ps": 22, "percent_of_heat": 4.6}, {"branch": 3, "at": "q = (0, 0, 1/5)", "equivalent_wavevectors": 2, "frequency_cm-1": 30, "speed_km_per_s": 4.2, "lifetime_ps": 11, "percent_of_heat": 2.8}, {"branch": 1, "at": "q = (0, 1/7, 0)", "equivalent_wavevectors": 2, "frequency_cm-1": 15, "speed_km_per_s": 2.4, "lifetime_ps": 34, "percent_of_heat": 2.8}, {"branch": 3, "at": "q = (1/9, 1/7, 0)", "equivalent_wavevectors": 4, "frequency_cm-1": 38, "speed_km_per_s": 3.9, "lifetime_ps": 7.5, "percent_of_heat": 2.8}, {"branch": 3, "at": "q = (1/9, 0, −1/5)", "equivalent_wavevectors": 2, "frequency_cm-1": 29, "speed_km_per_s": 4.4, "lifetime_ps": 10, "percent_of_heat": 2.8}, {"branch": 1, "at": "q = (1/9, 0, −1/5)", "equivalent_wavevectors": 2, "frequency_cm-1": 13, "speed_km_per_s": 2.1, "lifetime_ps": 45, "percent_of_heat": 2.7}, {"branch": 1, "at": "q = (1/9, 0, 0)", "equivalent_wavevectors": 2, "frequency_cm-1": 13, "speed_km_per_s": 2.5, "lifetime_ps": 31, "percent_of_heat": 2.7}, {"branch": 3, "at": "q = (1/9, 0, 0)", "equivalent_wavevectors": 2, "frequency_cm-1": 28, "speed_km_per_s": 4.1, "lifetime_ps": 9.9, "percent_of_heat": 2.4}], "heat_capacity_weighted_anharmonic_linewidth_percent_of_frequency": 5.2, "cubic_forces_at_classical_thermal_displacements_percent_of_harmonic": 23, "four_phonon_percent_of_heat_carrying_phonons_scattering": 12, "tunnelling_percent_of_conductivity": 22}, "structure": {"cell": {"a": 6.717, "b": 7.632, "c": 11.436, "beta": 124.27}, "sites": [["Sr", "4e", 0.2092, 0.1132, 0.2493], ["P", "4e", 0.1285, 0.6071, 0.0655], ["S", "4e", 0.0894, 0.2025, 0.9415], ["S", "4e", 0.2794, 0.688, 0.9633], ["S", "4e", 0.3602, 0.5037, 0.2589]], "relaxed_in": "r²SCAN", "starting_structure": "a calculated one from the Materials Project"}, "ground_state": {"method": "r²SCAN", "program": "dft", "energy_above_hull_meV_per_atom": 0, "magnetic_order": "none"}, "notes_on_the_results": {"notes": ["The direction of the lowest principal value lies 5° from the normal to b and c.", "The conductivity would be 13% higher without four-phonon scattering, and unchanged in the relaxation-time approximation.", "Our own correction for the longest sound waves, which phono3py's mesh samples poorly, gives 15% of the conductivity.", "Tunnelling isn't calculated again for the mean values without four-phonon scattering, with one isotope of each element and in grains, but is held at 0.20 W/(m K).", "By the fitted force constants, the lowest optical mode at Γ is 71 cm⁻¹, moving the atoms mostly along a, with 65% of its kinetic energy on Sr and 31% on S (16% on S3); and the lowest mode of the waves that double the cell, at q = (1/2, 0, 0), is 37 cm⁻¹, with 53% of its kinetic energy on Sr, 35% on S (15% on S3 and 12% on S1) and 12% on P. Under 40 cm⁻¹ the fit can be off by tens of cm⁻¹, and can hide a weak instability.", "At 600 K its phonons are strongly damped. Heat then also shifts their frequencies, which is left out, and can change the value by a third or more.", "A separate calculation of its harmonic spectrum, by frozen waves, found no imaginary mode at its own wavevectors."]}, "run_times": {"this_property": ["Drawing of randomly displaced supercells: 2 s on 4 vCPUs (AMD EPYC).", "r²SCAN single point, 74 runs: from 9 s (60 atoms, 6 k-points) to 46 s (100 atoms, 9 k-points) on 16 vCPUs, summing to 23 min.", "r²SCAN DFPT permittivity and Born charges with their ground state (20 atoms, 24 k-points, further k-points of its own for the field's response): 15 s on 16 vCPUs (AMD EPYC).", "phono3py and FourPhonon, phonon Boltzmann transport with three-phonon scattering and randomly sampled four-phonon processes, after a fit of force constants to given forces (20 atoms, 315 three-phonon q-points): 4.4 min on 16 vCPUs (AMD EPYC).", "Together these used 7.5 vCPU-hours."]}}